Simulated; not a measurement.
{"material": "amorphous Hf₈₅Zr₉Sc₆ oxynitride with 50% N", "nominal_atomic_percent": {"Hf": 33.0, "N": 30.59, "O": 30.59, "Sc": 2.33, "Zr": 3.49}, "how_its_cells_were_made": "The learned potential PET-MAD-S 1.6 cooled 6 melts of about 99 atoms (starting temperature 4300 to 4500 K) at 95 to 890 K/ps, with its pressure corrected to DFT's, to 45% of their starting temperature, and then to 300 K in a few ps. VASP, in r²SCAN+rVV10 without spin, then relaxed each glass's atoms and volume at 0 K. Springs kept the hot anions from pairing. So fast a quench leaves more disorder than a real glass has, and the composition may really crystallise or unmix.", "cell": "Number 1 of 6. One cell's values scatter about the glass's.", "atoms_in_the_cell": {"Hf": 32, "N": 30, "O": 30, "Sc": 2, "Zr": 4}, "structure": {"method": "A learned potential's quench, last relaxed in r²SCAN+rVV10 by our DFT code.", "cubic_cell_side_angstrom": 10.761, "positions_angstrom": {"Hf": [[4.91, 4.05, 8.39], [10.23, 4.39, 5.48], [1.67, 2.75, 3.09], [2.64, 4.92, 5.84], [5.57, 6.05, 0.2], [3.89, 5.71, 3.06], [1.73, 0.68, 5.3], [9.53, 1.33, 5.89], [4.79, 7.05, 6.75], [7.33, 2.14, 3.6], [7.85, 6.33, 8.16], [7.49, 0.24, 1.08], [6.53, 9.91, 5.35], [2.04, 7.83, 4.89], [2.04, 4.15, 0.1], [6.91, 4.27, 6.08], [9.91, 1.4, 9.08], [10.31, 10.32, 2.52], [4.38, 2.42, 4.91], [0.06, 6.4, 2.98], [5.06, 9.24, 10.73], [3.92, 10.39, 7.4], [4.83, 2.92, 0.85], [9.77, 2.52, 1.37], [9.55, 8.75, 5.15], [4.31, 10.56, 2.86], [2.0, 2.2, 8.03], [7.53, 3.48, 9.97], [9.76, 5.75, 0.03], [2.94, 7.15, 9.25], [0.86, 9.68, 7.81], [7.63, 10.25, 8.29]], "N": [[2.52, 0.28, 8.87], [3.27, 1.58, 6.5], [1.28, 8.25, 9.17], [0.92, 5.86, 5.06], [3.22, 3.97, 3.95], [0.08, 8.34, 3.59], [5.79, 0.84, 4.43], [2.69, 6.48, 7.32], [2.35, 9.67, 6.2], [2.99, 1.25, 3.76], [8.39, 2.93, 5.31], [3.82, 6.57, 4.99], [7.01, 4.09, 8.1], [4.76, 3.99, 6.39], [0.46, 2.53, 4.72], [0.85, 9.73, 0.93], [9.35, 5.41, 7.08], [8.52, 1.63, 10.64], [9.8, 10.15, 9.02], [2.16, 6.66, 2.83], [7.67, 8.52, 4.24], [0.39, 1.12, 7.19], [6.01, 9.67, 1.95], [0.56, 1.32, 1.92], [3.83, 4.84, 0.9], [8.69, 0.94, 2.67], [0.11, 8.15, 6.58], [3.61, 10.36, 0.96], [8.83, 9.38, 1.24], [5.02, 6.02, 8.91]], "O": [[9.62, 7.02, 9.25], [6.49, 7.81, 0.16], [5.9, 6.41, 2.41], [9.58, 3.82, 10.36], [8.47, 1.51, 7.77], [4.96, 8.89, 6.0], [8.39, 3.5, 2.38], [1.19, 4.04, 7.07], [0.28, 7.07, 0.97], [7.49, 8.34, 7.89], [0.55, 4.17, 1.66], [3.08, 9.1, 3.44], [3.82, 7.55, 0.39], [6.54, 10.44, 9.98], [3.09, 3.52, 9.19], [6.16, 3.86, 4.04], [5.99, 0.05, 7.26], [2.85, 2.4, 1.05], [10.51, 10.62, 4.7], [0.87, 2.27, 9.93], [6.65, 6.26, 6.35], [8.74, 6.35, 1.73], [5.98, 1.68, 1.9], [9.21, 5.46, 4.08], [7.73, 5.6, 10.1], [6.44, 4.23, 0.87], [8.41, 10.31, 6.14], [1.18, 5.56, 9.73], [5.57, 2.6, 9.82], [4.25, 8.71, 8.7]], "Sc": [[7.53, 5.14, 2.88], [2.26, 8.34, 1.64]], "Zr": [[7.35, 8.15, 2.23], [10.3, 8.75, 10.52], [1.96, 0.59, 0.25], [0.41, 6.41, 7.69]]}}, "density": {"method": "The volume that VASP's r²SCAN+rVV10 gave after the learned potential's quench.", "known_error": "It was 4% from the measured density (root mean square) in 45 oxide glasses and dense films.", "g_per_cm3": 9.42}, "thermal_conductivity": {"method": "Calculated by the harmonic theory of Allen and Feldman, in r²SCAN+rVV10 without spin, by our plane-wave PAW DFT code. That relaxed the cell's atoms again at its volume, to 0.003 eV/Å, and found its force constants by perturbation theory, at 500 eV and Γ. They were interpolated to 4×4×4 wavevectors, with the long-ranged forces of the Born charges. A mode's diffusivity sums its couplings to the others by the heat flux, and we gave that sum's delta function a Gaussian's standard deviation of 1.1 meV, which is four spacings of the lower half of the modes. The modes have Bose–Einstein statistics, and the structure is frozen at every temperature. Anharmonicity, the long free paths of sound waves, any electrons' heat and a film's interfaces are left out.", "known_error": "It usually reads low, and it failed its check on films. For about 55 bulk oxide glasses at room temperature, it gave a median 0.8 of the measured value, and 0.65 to 1.1 for eight in ten. About a quarter of those were measured as diffusivities, which we multiplied by our own heat capacities. For 19 oxide and nitride films the median was 0.8 too, but that range was 0.5 to 1.6, and it predicted the changes between one laboratory's films no better than assuming none. In–Zn and In–Ga–Zn oxides read 0.45 to 0.75, and no oxide of Hf or Zr could be checked. Other temperatures are nearly unchecked, and the cold values can be much lower still, as Si₃N₄'s was at 100 K.", "at_300_k_w_per_m_k": 0.84, "along_x_y_and_z_at_300_k_w_per_m_k": [0.89, 0.792, 0.839], "by_temperature_w_per_m_k": {"100 K": 0.416, "150 K": 0.57, "200 K": 0.689, "250 K": 0.777, "300 K": 0.84, "400 K": 0.921, "500 K": 0.966, "600 K": 0.994}}, "dielectric_response": {"method": "Perturbation theory in r²SCAN+rVV10 by our DFT code, on a shifted 2×2×2 mesh, with the ions' part from the harmonic modes at Γ. One soft mode can dominate that part in a cell.", "known_error": "These weren't themselves checked against measurements. In 356 oxide cells both constants were a median 2% above those of a method in VASP, whose static constant erred by about 25% against measured oxides. That one was 1.6 to 1.8 times too high for five of nine films with much La or Zr, and only 0.4 to 0.6 of the four highest measured constants, those of Nb₂O₅, SrTa₂O₆, LaLuO₃ and a bismuth borate.", "electronic_dielectric_constant": 6.22, "static_dielectric_constant": 27.5, "mean_born_charges_e": {"Hf": 4.86, "N": -3.39, "O": -2.74, "Sc": 4.12, "Zr": 5.08}}, "notes_on_the_results": {"remarks": ["3 of the 6 melts showed Bragg peaks at first, and ended amorphous only when cooled again, faster."]}, "run_times": ["r²SCAN+rVV10 relaxation, perturbation theory with a field and Allen–Feldman sums in our DFT code (98 atoms): 831 s on 16 vCPUs (AMD EPYC)."]}